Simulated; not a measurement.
{"series": "Permittivity and gap: perovskite BaTiO₃ with 1 M for Ti and 1 O vacancy in 8 formula units, in the lowest arrangement found, stress-free", "what_changes": "M", "about": "These values are gathered from the members' own records, and the series may have further members that aren't given here. A pair of members is compared in the methods that have both. The methods disagree on it if two put it in opposite orders, each by more than any stated margin, and it's otherwise too close to tell if one is within that margin. Signs are counted likewise. A percentage is null where the mean size is within the margin. Agreement between methods doesn't show that they're right.", "quantities": [{"quantity": "1000 over the mean static permittivity", "methods_and_checks": ["DFT in VASP at 0 K, in small ordered cells, from structures that the learned potential PET-MAD proposed. Each functional has its own relaxations. A ferroelectric cell's permittivity is that of one frozen domain. So a dopant or strain that makes it more polar can lower it here, and yet raise it at room temperature, by bringing the Curie point nearer. No such permittivity has a check against measurements. Of the checks against measurements that bear on such cells, r²SCAN+rVV10 passed 2 and missed 3, as the members' records say. It missed the check of changes with doping and alloying. A doped cell is one arrangement in one shape of cell, either of which can decide the sign of a change."], "members": [{"member": "Ba", "note": "Its own record lists a doubt.", "r²SCAN+rVV10": 19.3, "PBEsol": 14.7, "LDA": 17.5}, {"member": "Ca", "note": "By formal charges, its ions' shifts give a polarisation in µC/cm² of 21.4 in r²SCAN+rVV10, 21.6 in PBEsol and 18.1 in the LDA. Its own record lists a doubt.", "r²SCAN+rVV10": 13.2, "PBEsol": 11.4, "LDA": 13.3}, {"member": "Mg", "note": "By formal charges, its ions' shifts give a polarisation in µC/cm² of 13.7 in r²SCAN+rVV10, 13.1 in PBEsol and 8.2 in the LDA. Its own record lists a doubt.", "r²SCAN+rVV10": 14.6, "PBEsol": 12.8, "LDA": 7.3}, {"member": "Zn", "note": "By formal charges, its ions' shifts give a polarisation in µC/cm² of 13.4 in r²SCAN+rVV10, 12.7 in PBEsol and 7.7 in the LDA. Its own record lists a doubt.", "r²SCAN+rVV10": 14.9, "PBEsol": 12.7, "LDA": 7.2}], "agreement": {"margin": 0.4, "all methods": {"on_each_member's_sign": {"agree": 4, "disagree": 0}, "on_each_pair's_order": {"agree": 3, "disagree": 2, "too_close_to_tell": 1}}, "PBEsol against r²SCAN+rVV10": {"on_each_member's_sign": {"agree": 4, "disagree": 0}, "on_each_pair's_order": {"agree": 5, "disagree": 0, "too_close_to_tell": 1}, "mean_difference": -2.6, "mean_absolute_difference_as_percent_of_the_mean_size": 16.8, "mean_absolute_difference_in_changes_between_members_as_percent_of_their_mean_size": 47.3}, "LDA against r²SCAN+rVV10": {"on_each_member's_sign": {"agree": 4, "disagree": 0}, "on_each_pair's_order": {"agree": 3, "disagree": 2, "too_close_to_tell": 1}, "mean_difference": -4.17, "mean_absolute_difference_as_percent_of_the_mean_size": 27.3, "mean_absolute_difference_in_changes_between_members_as_percent_of_their_mean_size": 155.4}}}, {"quantity": "the permittivity between fields of ±1 MV/cm along the most polarisable axis", "methods_and_checks": ["DFT in VASP at 0 K, in small ordered cells, from structures that the learned potential PET-MAD proposed. Each functional has its own relaxations. Of the checks against measurements that bear on such cells, r²SCAN+rVV10 passed none and missed 1, as the members' records say. A doped cell is one arrangement in one shape of cell, either of which can decide the sign of a change."], "members": [{"member": "Ba", "note": "The field switches it in r²SCAN+rVV10. Its own record lists a doubt.", "r²SCAN+rVV10": 71.3, "PBEsol": 76.4, "LDA": 108.0}, {"member": "Ca", "note": "Its own record lists a doubt.", "r²SCAN+rVV10": 114.0, "PBEsol": 114.0, "LDA": 107.0}, {"member": "Mg", "note": "The field switches it in every functional. Its own record lists a doubt.", "r²SCAN+rVV10": 181.0, "PBEsol": 182.0, "LDA": 156.0}, {"member": "Zn", "note": "The field switches it in every functional. Its own record lists a doubt.", "r²SCAN+rVV10": 186.0, "PBEsol": 187.0, "LDA": 159.0}], "agreement": {"margin": 4.8, "all methods": {"on_each_member's_sign": {"agree": 4, "disagree": 0}, "on_each_pair's_order": {"agree": 4, "disagree": 0, "too_close_to_tell": 2}}, "PBEsol against r²SCAN+rVV10": {"on_each_member's_sign": {"agree": 4, "disagree": 0}, "on_each_pair's_order": {"agree": 6, "disagree": 0}, "mean_difference": 1.78, "mean_absolute_difference_as_percent_of_the_mean_size": 1.3, "mean_absolute_difference_in_changes_between_members_as_percent_of_their_mean_size": 3.7}, "LDA against r²SCAN+rVV10": {"on_each_member's_sign": {"agree": 4, "disagree": 0}, "on_each_pair's_order": {"agree": 4, "disagree": 0, "too_close_to_tell": 2}, "mean_difference": -5.57, "mean_absolute_difference_as_percent_of_the_mean_size": 17.3, "mean_absolute_difference_in_changes_between_members_as_percent_of_their_mean_size": 50.9}}}, {"quantity": "the gap, in eV", "methods_and_checks": ["DFT in VASP at 0 K, in small ordered cells, from structures that the learned potential PET-MAD proposed. Each functional has its own relaxations, but for the hybrids and any G₀W₀, which are on the r²SCAN+rVV10 structures. Of the checks against measurements that bear on such cells, HSE06 passed 1 and missed none, as the members' records say. A doped cell is one arrangement in one shape of cell, either of which can decide the sign of a change."], "members": [{"member": "Ba", "note": "Its own record lists a doubt.", "r²SCAN+rVV10": 2.74, "PBEsol": 2.34, "LDA": 2.15, "HSE06": 3.9, "dielectric-dependent hybrid": 4.26}, {"member": "Ca", "note": "Its own record lists a doubt.", "r²SCAN+rVV10": 2.77, "PBEsol": 2.37, "LDA": 2.23, "HSE06": 3.93, "dielectric-dependent hybrid": 4.15}, {"member": "Mg", "note": "Its own record lists a doubt.", "r²SCAN+rVV10": 2.29, "PBEsol": 1.93, "LDA": 1.76, "HSE06": 3.42, "dielectric-dependent hybrid": 3.53}, {"member": "Zn", "note": "Its own record lists a doubt.", "r²SCAN+rVV10": 2.24, "PBEsol": 1.84, "LDA": 1.55, "HSE06": 3.4, "dielectric-dependent hybrid": 3.46}], "agreement": {"margin": 0.02, "all methods": {"on_each_member's_sign": {"agree": 4, "disagree": 0}, "on_each_pair's_order": {"agree": 4, "disagree": 1, "too_close_to_tell": 1}}, "PBEsol against r²SCAN+rVV10": {"on_each_member's_sign": {"agree": 4, "disagree": 0}, "on_each_pair's_order": {"agree": 6, "disagree": 0}, "mean_difference": -0.39, "mean_absolute_difference_as_percent_of_the_mean_size": 15.5, "mean_absolute_difference_in_changes_between_members_as_percent_of_their_mean_size": 5.9}, "LDA against r²SCAN+rVV10": {"on_each_member's_sign": {"agree": 4, "disagree": 0}, "on_each_pair's_order": {"agree": 6, "disagree": 0}, "mean_difference": -0.588, "mean_absolute_difference_as_percent_of_the_mean_size": 23.4, "mean_absolute_difference_in_changes_between_members_as_percent_of_their_mean_size": 26.0}, "HSE06 against r²SCAN+rVV10": {"on_each_member's_sign": {"agree": 4, "disagree": 0}, "on_each_pair's_order": {"agree": 5, "disagree": 0, "too_close_to_tell": 1}, "mean_difference": 1.15, "mean_absolute_difference_as_percent_of_the_mean_size": 45.9, "mean_absolute_difference_in_changes_between_members_as_percent_of_their_mean_size": 4.4}, "dielectric-dependent hybrid against r²SCAN+rVV10": {"on_each_member's_sign": {"agree": 4, "disagree": 0}, "on_each_pair's_order": {"agree": 5, "disagree": 1}, "mean_difference": 1.34, "mean_absolute_difference_as_percent_of_the_mean_size": 53.4, "mean_absolute_difference_in_changes_between_members_as_percent_of_their_mean_size": 51.0}}}]}